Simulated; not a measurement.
{"formula": "CaCo2O4", "space_group": "Pnma", "property": "point defect", "of": {"defect": "Cl on O's site", "site": ["O", "4c", 0.3026, 0.25, 0.8453]}, "method": {"name": "HSE06 supercell at one k-point, with the atoms held where r²SCAN left them after a search in PBEsol, and corrected for its size", "program": "VASP 6.6.1, with our DFT code for the band gap and the permittivities, and pydefect 0.10.1 for the correction"}, "notes": ["Only the nearest neighbours are listed, so longer bonds may be left out. The host's Co may turn high-spin beside a defect, which wasn't sought, so lower states may have been missed.", "HSE06 may make the gap of a non-magnetic compound of Co far too wide, as it does pyrite's by over 1 eV, so levels may lie nearer one edge or both than is given.", "The remaining notes are on the crystal's structure and ground state.", "A real form can lie above another if it is made at high pressure or temperature. DFT can also misrank two forms, as r²SCAN puts rutile above anatase, and hcp Co above bcc.", "The gap in r²SCAN is typically 20 to 30% too narrow, by our tests."], "caution": "Some of these results are doubtful; see the notes after them.", "structure": {"cell": {"a": 8.763, "b": 2.899, "c": 10.244}, "sites": [["Ca", "4c", 0.2385, 0.25, 0.1638], ["Co", "4c", 0.056, 0.25, 0.3883], ["Co", "4c", 0.0844, 0.25, 0.9024], ["O", "4c", 0.0804, 0.25, 0.5719], ["O", "4c", 0.3026, 0.25, 0.8453], ["O", "4c", 0.3862, 0.25, 0.5235], ["O", "4c", 0.4681, 0.25, 0.288]], "relaxed_in": "r²SCAN", "starting_structure": "a calculated one from the Materials Project"}, "values": {"host_band_gap_eV": 3.56, "stable_charges": [1, 0], "further_charges_may_be_stable": true, "transition_levels": [{"charges": "+1/0", "above_valence_band_eV": 2.45, "below_conduction_band_eV": 1.1}]}, "ground_state": {"method": "r²SCAN", "program": "our DFT code", "energy_above_hull_meV_per_atom": 34, "magnetic_order": "none"}, "notes_on_the_results": {"notes": ["Charges from +1 to −1 were calculated, in a supercell of 112 atoms whose images lie 10.5 Å apart. There, at one mean-value k-point, away from Γ, VASP relaxed twelve defect structures with PBEsol, and then, with r²SCAN, the best at each charge that the defect held. A relaxation stops, often at its first step in the second functional, once it is predicted to gain under 4 meV more in the first or 8 meV in the second, and that gain is counted. One that runs out of steps may have up to 50 meV left. The size correction (after Kumagai and Oba) uses a static permittivity of 11.4 to 11.6 by axis. Of three sites it is on the one that is lowest at a charge of +1, by 0.90 and 0.98 eV in PBEsol. Its other charges were started only there, and on another site its levels may differ. Of the four sites that O has, only three were calculated.", "VASP then ran HSE06 on two of the defect's structures and on the perfect cell, with the atoms held. Those are the states that were stable in r²SCAN or might become so, and the hybrid hasn't tested any other charge. The valence-band top is the perfect cell's highest level, moved by r²SCAN's step from its k-point to the true top, and the gap of 3.6 eV is HSE06's by our DFT code.", "As the Fermi level rises through the gap, the defect's charge goes from +1 to 0. (+1/0) lies 2.45 eV above the valence-band top and 1.10 eV below the conduction-band bottom. No negative state was found to be stable in the gap.", "Counting from the valence-band top, the study from r²SCAN's energies, in the same gap, has (+1/0) at 2.42 eV.", "At a charge of +1, it has 3 Co at 2.13 Å and 2 Ca at 2.59 Å, where O had 3 Co at 1.96 to 2.00 Å and 2 Ca at 2.38 Å. At a charge of 0, with one unpaired electron and 74% of the atoms' spin on one Co, it has 3 Co at 2.11 to 2.16 Å and 2 Ca at 2.60 Å, where O had 3 Co at 1.96 to 2.00 Å and 2 Ca at 2.38 Å.", "At a charge of 0, HSE06 leaves a force of 1.7 eV/Å, net of any in the perfect cell, on an atom, so that state might gain up to some tenths of an eV by relaxing.", "At a charge of −1 the extra electrons spread widely from each of the search's usual starting structures that settled in PBEsol, whose conduction band lies too low. So four distorted starting structures were relaxed again at a k-point where that band lies 0.07 eV higher. None gave a settled structure with those electrons localised in the gap. A DX centre isn't ruled out.", "The remaining notes are on the crystal's structure and ground state.", "The crystal lies 34 meV per atom above another structure of this formula, one from the Materials Project in space group Pmmn."], "on_the_method": {"known_error": "Twenty donors' levels were 0.13 eV from measured ones on average, but the eight deeper than 0.1 eV were 0.3 off and the worst 1.2."}}, "run_times": {"this_property": ["Our DFT code, r²SCAN single point (28 atoms, 40 k-points): 13 s on 4 vCPUs (AMD EPYC).", "Our DFT code, HSE06 single point with band energies (28 atoms, 81 k-points, bands at 4 k-points): 5.1 min on 16 vCPUs (AMD EPYC).", "Our DFT code, r²SCAN single point with band energies (28 atoms, 108 k-points, bands at 4 k-points): 30 s on 4 vCPUs (AMD EPYC).", "Our DFT code, r²SCAN DFPT Γ-point phonons, permittivity and Born charges with their ground state (28 atoms, 108 k-points, further k-points of its own for the field's response): 1.9 min on 16 vCPUs (AMD EPYC).", "pydefect, finite-size charge corrections, 12 runs: 2 to 4 s each on 4 vCPUs (AMD EPYC), summing to 37 s.", "Its runs, timed or not, include those on the perfect crystal, and the semilocal search for the defect's structures."]}}